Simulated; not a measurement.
{"series": "Guests making the same hops into vacancies of amorphous Ru₇₀Ta₃₀, in which only the guest changes", "guest": "Ta", "host": "amorphous Ru₇₀Ta₃₀", "what": "One Ta atom on a site of Ru, hopping into a vacancy of that site's element beside it. A real glass needn't diffuse by vacancies, which can close up, above all when it's warm.", "method": "Plane-wave PAW DFT in our DFT code, in neutral cells at the host's own lattice, with a Gaussian smearing of 0.1 eV and no vibrational terms. r²SCAN relaxed the atoms to about 0.025 eV/Å, and ran climbing-image elastic bands to 0.06, at the one k-point (¼, ¼, ¼) and without the program's default test that a top has only one unstable direction. Its energies are single points with a search for lower electronic states, on a shifted 2×2×2 mesh, with a smooth cutoff centred on 510 eV, and are extrapolated to no smearing. PBEsol and RPBE have the same structures, scaled to the host's volume in that functional, with no relaxation or search of their own, so a very low barrier can come out negative. They start from r²SCAN's state, or for a foreign guest from V to Ni afresh, with a moment on it.", "search": "The learned potential PET-MAD-S 1.6 tried 24 random vacancies, each with up to three of its nearest like atoms. 16 stayed open at both ends of a hop with a barrier, and each took its easiest such hop. r²SCAN ran 12 of them for the host's own atom, and these are among those that it confirmed. So they aren't a fair sample of all its sites, and probably favour that atom over a guest. A guest starts from that atom's band. The potential also relaxed three bowed paths for it, and r²SCAN ran the lowest that went another way, if that was about as low. Other neighbours' hops, and the vacancy's way back round the guest, weren't tried.", "definitions": "The substitution energy is that of exchanging a host atom for the guest, with both elements as reservoirs. It and the binding count from any lower state to which the host relaxed once its atom was put back (host_settled_by_eV). A vacancy's formation energy is against its own element too. The binding is positive where the guest makes the vacancy cheaper to form. The barrier is the path's top over its start. The activation over the host's own atom is the guest's barrier, less that atom's on the same hop and less the binding. An element's reference is its crystal, relaxed in each functional: body-centred cubic Ta; hexagonal close-packed Ru. A rate is (kT/h) exp(−barrier/kT), with that prefactor assumed, for a guest that is already at the start. It ignores the hop back, and so is no rate of diffusion. Neighbours lie within 0.45 Å of the sum of the two covalent radii. Charges and volumes are Bader's, and are null where the program warned of unstable basins at or beside the guest, and for Be, whose charges proved erratic. Moments are Hirshfeld's, and in a host that is otherwise no magnet a small one on the cell alone may be an artefact. atoms_near lists those within 3.6 Å of the guest, by their x, y and z from it in Å. band is at the one k-point, and gives each image's distance of the guest from its start in Å, and its energy in eV. Of the other bands, an unfinished one was usually stopped as too high, so its top is no saddle, and one to no well ends under 0.05 eV below its top. band's_warnings are the program's own codes. estimated_change_at_a_relaxed_volume_eV comes from the pressures and the bulk modulus, and isn't included in any value.", "lab_check": "This missed its check. In 14 cases in glasses of metals alone, changes between guests in the main method's mean activation over the host's own atom were set against those in measured activation energies of diffusion (Hahn et al., 1987; Dörner and Mehrer, 1991; Sharma et al., 1994; Faupel et al., 2003). They were off by a mean of 0.28 eV, or 99% of their measured size, and 3 of the 6 over 0.3 eV had the right sign. No barrier, binding, substitution energy or vacancy's energy was checked by itself.", "known_errors": "Sites differ, and one guest's barriers in one host scatter by a median 60% of their mean. A missed path leaves a barrier too high. Twice as many bowed paths from another seed moved 48 barriers by a mean of 0.000 eV (0.0% of their mean size). Going from the one k-point to the mesh moved 1309 barriers of voids and vacancies by a mean of 0.05 eV (5% of their mean size), and a 3×3×3 mesh then moved 16 voids' barriers by a mean of 0.02 eV (1% of their mean size). VASP's r²SCAN, on the same structures, differed from 23 barriers by a mean of 0.005 eV (0.5% of their mean size). The test of a top's order left 13 voids' barriers unchanged, 12 of them in metallic glasses. Three more, in trial cells of nitrides, gave no comparison, as the repeat found a lower start. No larger cell was tried.", "the_host": {"cells": "3 periodic cells with no surface, chosen from four or five for a low energy and no strong Bragg peak, though so small a cell can be partly ordered or demixed. Learned potentials quenched them from the melt (NEP89, under 1 GPa, at about 100 K/ps; PET-MAD-S 1.6 at about 60 K/ps). The learned PET-MAD-S 1.6 annealed each briefly and kept whichever of 460 or more local disturbances, swaps of unlike atoms among them, lowered it, and r²SCAN relaxed it to about zero stress. Such a glass can still settle further, and a deposited film can be more porous, less pure or crystalline.", "atoms_in_a_cell": {"Ru": 70, "Ta": 30}, "in_r²SCAN_without_spin": {"density_g_cm3": 13.65, "one_cell's_rough_bulk_modulus_GPa": 280, "states_at_the_Fermi_level_per_eV_and_atom": 0.82, "mean_Bader_charges_e": {"Ru": -0.55, "Ta": 1.28}}}, "over_the_hops": {"on_Ru_sites": {"substitution_energy_eV": {"count": 4, "mean": {"r²SCAN": -0.05, "PBEsol": 0.0, "RPBE": -0.05}, "r²SCAN's_range": [-0.24, 0.32], "r²SCAN's_standard_error": 0.13, "methods'_agreement_beyond_0.05_eV": {"on_each_member's_sign": {"agree": 3, "disagree": 0, "too_close_to_tell": 1}, "on_each_pair's_order": {"agree": 6, "disagree": 0}}}, "binding_to_the_vacancy_eV": {"count": 1, "mean": {"r²SCAN": 0.16, "PBEsol": 0.18, "RPBE": 0.15}, "methods'_agreement_beyond_0.05_eV": {"on_each_member's_sign": {"agree": 1, "disagree": 0}}}, "barrier_eV": {"count": 1, "mean": {"r²SCAN": 0.46, "PBEsol": 0.36, "RPBE": 0.4}, "methods'_agreement_beyond_0.05_eV": {"on_each_member's_sign": {"agree": 1, "disagree": 0}}}, "activation_over_the_host's_own_atom_eV": {"count": 1, "mean": {"r²SCAN": -0.42, "PBEsol": -0.4, "RPBE": -0.35}, "methods'_agreement_beyond_0.05_eV": {"on_each_member's_sign": {"agree": 1, "disagree": 0}}}}}, "hops": [{"hop": 1, "cell": 1, "between_sites_of": "Ru", "no_barrier": "From both sites the guest relaxed to within 1 Å of one place, so it makes no hop between them.", "no_binding": "The guest's places with and without the vacancy are 2.3 Å apart, so the difference between two sites would count as binding.", "doubts": ["At the start, the guest lies over 1 Å from its place in the hop of the host's own atom."], "substitution_energy_eV": {"r²SCAN": -0.1, "PBEsol": 0.01, "RPBE": -0.09}, "barrier_of_the_host's_own_atom_eV": {"r²SCAN": 0.1, "PBEsol": 0.12, "RPBE": 0.08}, "vacancy's_formation_energy_with_no_guest_eV": {"r²SCAN": 2.26, "PBEsol": 2.39, "RPBE": 2.13}, "in_r²SCAN": {"with_no_vacancy": {"distance_from_the_site_Å": 0.9, "neighbours": {"Ru": {"count": 9, "shortest_Å": 2.53, "mean_Å": 2.89}, "Ta": {"count": 5, "shortest_Å": 2.82, "mean_Å": 3.13}}, "charge_e": 1.14, "volume_Å³": 14.1, "moment_μB": 0.0}, "at_the_start": {"neighbours": {"Ru": {"count": 8, "shortest_Å": 2.52, "mean_Å": 2.76}, "Ta": {"count": 4, "shortest_Å": 2.93, "mean_Å": 3.02}}, "charge_e": 1.05, "volume_Å³": 14.6, "moment_μB": 0.0, "atoms_near": "Ru 1.64 0.78 -1.74; Ru -1.34 1.73 1.37; Ru -1.04 -0.97 2.25; Ru 2.56 0.06 0.93; Ru 1.86 -1.75 -1.14; Ru 1.13 -2.24 1.28; Ru -1.08 -2.65 -0.06; Ta 1.42 2.48 0.69; Ta -2.89 -0.42 -0.55; Ta -0.49 -1.97 -2.28; Ta 0.64 0.84 2.92; Ru -1.92 2.21 -1.12"}}}, {"hop": 2, "cell": 1, "between_sites_of": "Ru", "barrier_eV": {"r²SCAN": 0.46, "PBEsol": 0.36, "RPBE": 0.4}, "end_over_start_eV": {"r²SCAN": -0.06, "PBEsol": -0.18, "RPBE": -0.1}, "substitution_energy_eV": {"r²SCAN": -0.24, "PBEsol": -0.27, "RPBE": -0.25}, "binding_to_the_vacancy_eV": {"r²SCAN": 0.16, "PBEsol": 0.18, "RPBE": 0.15}, "activation_over_the_host's_own_atom_eV": {"r²SCAN": -0.42, "PBEsol": -0.4, "RPBE": -0.35}, "barrier_of_the_host's_own_atom_eV": {"r²SCAN": 0.73, "PBEsol": 0.59, "RPBE": 0.6}, "vacancy's_formation_energy_with_no_guest_eV": {"r²SCAN": 1.23, "PBEsol": 1.34, "RPBE": 1.17}, "log10_of_the_hop's_rate_per_s": {"100 °C": {"r²SCAN": 6.6, "PBEsol": 8.0, "RPBE": 7.4, "spread": 1.4}, "400 °C": {"r²SCAN": 9.7, "PBEsol": 10.4, "RPBE": 10.1, "spread": 0.7}}, "in_r²SCAN": {"with_no_vacancy": {"distance_from_the_site_Å": 0.1, "neighbours": {"Ru": {"count": 10, "shortest_Å": 2.57, "mean_Å": 2.92}, "Ta": {"count": 4, "shortest_Å": 2.74, "mean_Å": 2.98}}, "charge_e": 1.06, "volume_Å³": 13.8, "moment_μB": 0.0}, "at_the_start": {"neighbours": {"Ru": {"count": 9, "shortest_Å": 2.6, "mean_Å": 2.93}, "Ta": {"count": 5, "shortest_Å": 2.74, "mean_Å": 3.12}}, "charge_e": 1.08, "volume_Å³": 14.7, "moment_μB": 0.0, "atoms_near": "Ru -1.00 1.80 1.59; Ru 1.97 -1.57 0.95; Ru -0.60 0.39 -2.60; Ta -2.20 -1.13 -1.18; Ru 1.80 -1.20 -1.73; Ta 1.62 1.66 1.53; Ru -2.17 -0.69 1.64; Ru 0.15 -2.87 -0.65; Ru 3.02 0.62 -0.33; Ru 0.19 -0.19 3.15; Ta -0.35 -2.45 1.98; Ta 1.62 1.56 -2.33; Ru -3.29 1.33 0.45"}, "at_the_top": {"neighbours": {"Ru": {"count": 11, "shortest_Å": 2.52, "mean_Å": 3.1}, "Ta": {"count": 5, "shortest_Å": 2.76, "mean_Å": 3.13}}, "charge_e": 1.08, "volume_Å³": 15.5, "moment_μB": 0.0, "atoms_near": "Ru -0.79 0.87 2.23; Ru -0.44 -0.31 -2.51; Ta 1.80 0.36 2.06; Ru -1.77 -1.72 1.61; Ta -1.96 -1.90 -1.17; Ru 1.83 -1.73 -1.58; Ru -2.90 0.45 0.76; Ta 1.81 0.90 -2.30; Ta -2.45 1.32 -1.52; Ru 3.20 0.11 -0.25; Ru -0.18 3.06 -1.12; Ru 0.22 -3.27 -0.31; Ru 2.43 -2.15 0.89; Ru 0.59 3.06 1.48; Ru -1.91 2.89 0.70"}, "moving_most_across_the_top": "the guest", "at_the_end": {"neighbours": {"Ru": {"count": 10, "shortest_Å": 2.56, "mean_Å": 2.95}, "Ta": {"count": 4, "shortest_Å": 2.82, "mean_Å": 2.92}}, "charge_e": 1.07, "volume_Å³": 14.2, "moment_μB": 0.0}, "jump_Å": 1.74, "neighbours_left_behind": 5, "other_atoms_that_moved_over_1_Å": ["Ru 1.2"], "band": [[0.0, 0.0], [0.1, 0.11], [0.1, 0.2], [0.1, 0.31], [0.2, 0.26], [0.8, 0.46], [1.5, 0.15], [1.7, -0.04], [1.8, -0.1], [1.7, -0.08], [1.7, -0.17]], "moved_with_spin": false, "rise_in_the_cell's_pressure_from_start_to_top_GPa": -0.25, "estimated_change_at_a_relaxed_volume_eV": {"barrier": -0.01}}}, {"hop": 3, "cell": 2, "between_sites_of": "Ru", "no_barrier": "The guest hardly rests at its start, as its path rises by under 0.05 eV, on the band or in the single points.", "no_binding": "The pair falls from its start with hardly any barrier, so that is no resting place.", "substitution_energy_eV": {"r²SCAN": -0.19, "PBEsol": -0.12, "RPBE": -0.16}, "barrier_of_the_host's_own_atom_eV": {"r²SCAN": 0.7, "PBEsol": 0.56, "RPBE": 0.57}, "vacancy's_formation_energy_with_no_guest_eV": {"r²SCAN": 2.41, "PBEsol": 2.62, "RPBE": 2.3}, "in_r²SCAN": {"with_no_vacancy": {"distance_from_the_site_Å": 0.1, "neighbours": {"Ru": {"count": 8, "shortest_Å": 2.52, "mean_Å": 2.61}, "Ta": {"count": 4, "shortest_Å": 2.84, "mean_Å": 3.16}}, "charge_e": 1.17, "volume_Å³": 12.6, "moment_μB": 0.0}, "at_the_start": {"neighbours": {"Ru": {"count": 10, "shortest_Å": 2.48, "mean_Å": 2.92}, "Ta": {"count": 4, "shortest_Å": 2.9, "mean_Å": 3.18}}, "charge_e": 1.19, "volume_Å³": 14.1, "moment_μB": 0.0, "atoms_near": "Ru -1.39 -0.55 1.99; Ru -0.73 -1.89 -1.52; Ru -0.11 2.21 1.40; Ru 1.35 -1.16 1.95; Ru 1.44 -0.54 -2.30; Ru 2.88 -0.07 -0.10; Ta 1.60 2.19 -1.03; Ta -0.92 0.92 -2.73; Ru 1.78 -2.51 -0.41; Ru -0.89 2.82 -0.98; Ta -0.59 -3.10 0.87; Ru -2.73 2.06 0.67; Ta 2.46 1.47 2.08; Ru -2.90 -2.09 0.38"}}}, {"hop": 4, "cell": 3, "between_sites_of": "Ru", "no_barrier": "The guest hardly rests at its start, as its path rises by under 0.05 eV, on the band or in the single points.", "no_binding": "The pair falls from its start with hardly any barrier, so that is no resting place.", "substitution_energy_eV": {"r²SCAN": 0.32, "PBEsol": 0.36, "RPBE": 0.32}, "barrier_of_the_host's_own_atom_eV": {"r²SCAN": 0.39, "PBEsol": 0.33, "RPBE": 0.33}, "vacancy's_formation_energy_with_no_guest_eV": {"r²SCAN": 1.48, "PBEsol": 1.52, "RPBE": 1.36}, "in_r²SCAN": {"with_no_vacancy": {"distance_from_the_site_Å": 0.1, "neighbours": {"Ru": {"count": 7, "shortest_Å": 2.47, "mean_Å": 2.76}, "Ta": {"count": 5, "shortest_Å": 2.64, "mean_Å": 2.89}}, "charge_e": 0.86, "volume_Å³": 13.6, "moment_μB": 0.0}, "at_the_start": {"neighbours": {"Ru": {"count": 6, "shortest_Å": 2.44, "mean_Å": 2.78}, "Ta": {"count": 6, "shortest_Å": 2.66, "mean_Å": 3.09}}, "charge_e": 0.87, "volume_Å³": 15.0, "moment_μB": 0.0, "atoms_near": "Ru -1.48 -1.24 -1.49; Ru -0.73 2.10 1.06; Ru 0.88 -2.38 -0.31; Ru 2.60 -0.01 0.04; Ta 1.16 0.49 2.34; Ta -0.42 1.52 -2.44; Ta -2.68 1.41 -0.52; Ru -0.02 -2.19 2.18; Ta 1.55 -1.14 -2.49; Ta -2.51 0.05 2.20; Ta 1.46 3.07 -0.34; Ru 2.14 1.42 -2.46"}}}], "run_times": ["r²SCAN relaxations and elastic bands in our DFT code, for a hop into a vacancy, 3 runs (99 atoms): 30 to 74 s each on one H200.", "searches for lower electronic states, and single points in r²SCAN, PBEsol and RPBE, in our DFT code, 6 runs (99 to 100 atoms): 44 to 164 s each on one H200.", "a search for paths on the learned potential PET-MAD-S 1.6, 4 runs (99 atoms): 90 to 663 s each on 4 vCPUs (AMD EPYC).", "r²SCAN relaxations and elastic bands in our DFT code, for a hop into a vacancy, 5 runs (99 atoms): 18 to 68 s each on one H100.", "searches for lower electronic states, and single points in r²SCAN, PBEsol and RPBE, in our DFT code, 9 runs (99 to 100 atoms): 44 to 157 s each on one H100.", "r²SCAN relaxations in our DFT code, of a guest on the host's site, 4 runs (100 atoms): 584 to 867 s each on 8 vCPUs (Intel Xeon).", "r²SCAN relaxation of an element's crystal in our DFT code, 2 runs (1 to 2 atoms): 11 to 12 s each on 8 vCPUs (AMD EPYC).", "PBEsol relaxation of an element's crystal in our DFT code, 2 runs (1 to 2 atoms): 8 to 9 s each on 8 vCPUs (AMD EPYC).", "RPBE relaxation of an element's crystal in our DFT code, 2 runs (1 to 2 atoms): 8 to 9 s each on 8 vCPUs (AMD EPYC)."]}